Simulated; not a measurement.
{"formula": "ThBi2", "space_group": "P4/nmm", "property": "optical response and colour of a metal", "method": {"name": "r²SCAN+rVV10", "program": "dft", "known_error": "In our tests on 21 metals, its reflectance near 633 nm missed the measured one by 4 percentage points in the median, but by 19 to 28 in copper, TiN and AuAl₂, and in an earlier test by 38 in VN."}, "notes": ["The spectrum is that of independent particles, without local fields or spin–orbit coupling. The free electrons' damping isn't calculated, but taken as 0.1 eV. The transitions between bands are smeared by 0.1 eV, and their lifetimes, which would smooth peaks and dips, are left out.", "A reflectance is a flat surface's at normal incidence, and the colour is that of its mirror reflection in daylight. They and ε are means over polarisations. The film is free-standing and has that mean ε, and the sunlight is AM1.5G. The sphere is far smaller than the wavelength, and a value for a range is a mean over photon energy. The dip is the lowest clear local minimum from 390 to 750 nm, and its place is only rough.", "The lowest plasmon is taken as the first energy at which ε₁ rises through zero with an ε₂ under 2, or under 5 if that zero is sharp. The strongest peak of energy loss can lie far higher. Over 8 eV ε₁ often grazes zero, so the plasmon can be many eV wide, and another zero could have counted. Its energy hasn't been tested against measurement."], "caution": "The crystal's structure or ground state is in some doubt; see the notes after the results.", "values": {"unscreened_plasma_energy_of_free_electrons_eV": 4.61, "least_unscreened_plasma_energy_over_polarisations_eV": 2.98, "polarisation_of_plasmon_and_onset": "across c", "lowest_plasmon_eV": 13.1, "interband_onset_eV": null, "reflectance_percent": {"450 nm": 50, "550 nm": 49, "633 nm": 45, "650 nm": 43}, "permittivity_at_633_nm": {"ε1": 12, "ε2": 15}, "dip_in_reflectance": {"wavelength_nm": 720, "reflectance_percent": 40}, "interband_ε2": {"0.5 eV": 27, "0.75 eV": 28, "1 eV": 23, "1.25 eV": 13, "1.5 eV": 10, "2 eV": 15, "3 eV": 17, "5 eV": 11}, "colour_CIELAB": {"L*": 75, "a*": -3, "b*": -3, "C*": 4}, "sunlight_absorbed_by_an_opaque_piece_percent": 47, "daylight_through_a_10_nm_film_percent": 22, "width_of_hyperbolic_range_eV": 0.0, "absorption_of_a_small_sphere_in_water_um2_per_um3": {"400 to 700 nm": 12, "700 to 1350 nm": 7.4}, "mean_interband_ε2_from_800_to_2500_nm": 20}, "structure": {"origin_choice": 2, "cell": {"a": 4.519, "c": 9.321}, "sites": [["Th", "2c", 0.25, 0.25, 0.2797], ["Bi", "2a", 0.75, 0.25, 0], ["Bi", "2c", 0.25, 0.25, 0.637]], "relaxed_in": "r²SCAN+rVV10", "starting_structure": "a measured one from the Crystallography Open Database"}, "ground_state": {"method": "r²SCAN+rVV10", "program": "dft", "energy_above_hull_meV_per_atom": 0, "magnetic_order": "none"}, "notes_on_the_results": {"notes": ["The DFT code found the electrons' ground state again for the spectrum, with its own PAW datasets, at the structure that an earlier build had relaxed. The spectrum's ε₁ includes, at each photon energy, the part from the empty bands above those that are summed, and from the atoms' cores where their datasets allow that.", "The free electrons' plasma energy is 4.61 eV (5.2 across c and 3.0 along c). The plasmon is given for light polarised across c, where the crystal conducts best. That polarisation's ε₁ first rises through zero at 1.54 eV, but with an ε₂ of 11 that is too damped to count as a plasmon. The lowest zero that is sharp, or has little loss, is the plasmon at 13.10 eV.", "Up to 8 eV, the mean ε₂ of the transitions between bands has a local peak of 23 at 2.4 eV. For light polarised across c, the ε₂ of the transitions between bands is already over 1 at 0.3 eV, the lowest energy that is looked at, so no onset is given. A clear window, in which it stays under 1 just above the plasmon, is looked for only where the plasmon lies under 5 eV.", "At 633 nm, depending on the polarisation, it reflects 43% across c and 47% along c, a contrast of 4 points.", "Between 0.5 and 5 eV, a small sphere of it in water absorbs with its most prominent peak at 1.45 eV, where its cross-section for each volume is 12 μm² per μm³ and ε is −3.1 + 10i for the polarisation that absorbs most. By 5 eV that cross-section has risen further, to 48. The sphere's plasmon needs ε₁ near −3.5 and a small ε₂.", "From 0.55 eV to 1.54 eV, ε₁ is negative for one polarisation and positive for another, and that is the widest of several such stretches. But to count as hyperbolic it has to be larger in size than ε₂ in both, and no such range is 0.05 eV wide. Within that stretch it comes nearest at 1.35 eV, where ε is −7.6 + 11i across c and 9.5 + 14i along c.", "ε₁ only grazes zero at the plasmon of 13.10 eV, so a small change in ε₁ would remove that crossing. At energies just above the plasmon it stays under 0.04, and it turns negative again at 13.28 eV. Its widest positive stretch after that is from 14.88 eV to 22.38 eV.", "The remaining notes are on the crystal's structure and ground state.", "Learned potentials relaxed some other structures of this formula and put them higher, and DFT didn't calculate them, so one may still be lower."]}, "run_times": {"this_property": ["r²SCAN+rVV10 single point with independent-particle optics (6 atoms, 294 k-points, 78 empty bands, k·p interpolation between 147 of the k-points): 21 s on 16 vCPUs (Intel Xeon)."]}}